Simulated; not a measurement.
{"formula": "Cs4Rb2Zn2O5", "space_group": "C2/m", "property": "relaxed structure and formation energy", "method": {"name": "r²SCAN", "program": "dft", "known_error": "On oxides and halides in our tests, it missed measured formation enthalpies by 0.07 eV per atom and volumes by 1% on average. Its competing phases and elements may have used any of our builds. Put on one zero, their energies agreed within 0.13 meV per atom in nine of ten, but about one magnetic run in fifty ended in another state."}, "notes": ["A learned potential took the relaxation's first steps, and DFT finished it. No distortion of lower symmetry was looked for, except any that an order of spins or orbitals brings, so the crystal may be unstable against one.", "The hull is built from a list of measured and predicted phases of these elements, in the same method. Most of those were relaxed by a learned potential and then loosely by DFT, which in a few left the potential's cell as it was.", "A label such as Cs1 counts that element's sites, in the structure's order.", "The formation energy is relative to bcc Cs, bcc Rb, hcp Zn and O₂ molecules.", "Our list of phases has no other structure of this formula, so none was compared.", "The gap of an oxide of Zn, Cd, In or tetravalent Sn in r²SCAN is often half the real one."], "values": {"formation_energy_eV_per_atom": -1.373, "energy_above_hull_meV_per_atom": 6, "cohesive_energy_eV_per_atom": 3.02, "band_gap_eV": 2.13, "gap_is_direct": false, "least_direct_gap_eV": 2.24, "density_g_per_cm3": 4.82, "volume_Å3_per_atom": 24.23, "magnetic_order": "none", "dimensions_of_bonding": 3, "is_polar": false, "nearest_neighbours_Å": {"Zn–O": 1.88, "Rb–O": 2.74, "Cs–O": 2.91}, "neighbours": {"Cs1": "5 O (1 at 2.91, 2 at 3.06 and 2 at 3.13 Å)", "Cs2": "5 O (2 at 3.12, 2 at 3.27 and 1 at 3.39 Å)", "Rb": "4 O (2 at 2.74 and 2 at 2.87 Å) [RbO₄, with angles of 98, 99, 111 and 134°]", "Zn": "3 O (2 at 1.88 and 1 at 1.93 Å) [ZnO₃ trigonal plane]", "O1": "2 Zn at 1.93 Å (180° apart) and 4 Cs (2 at 2.91 and 2 at 3.39 Å)", "O2": "1 Zn at 1.88 Å, 2 Rb at 2.74 and 2.87 Å and 4 Cs at 3.06 to 3.27 Å"}, "shortest_distances_of_other_pairs_Å": {"Cs–Zn": 3.42, "Cs–Rb": 3.56, "Cs–Cs": 3.61, "Rb–Rb": 3.67, "Rb–Zn": 3.81, "Zn–Zn": 3.85}, "lowest_mixture_of_other_formulas": [{"formula": "Cs2Rb4Zn2O5", "space_group": "C2/m", "share_of_atoms": 0.5, "formation_energy_eV_per_atom": -1.379, "structure_is_from": "OQMD"}, {"formula": "Cs4ZnO3", "space_group": "P2_1/c", "share_of_atoms": 0.308, "formation_energy_eV_per_atom": -1.343, "structure_is_from": "the Materials Project"}, {"formula": "Cs2ZnO2", "space_group": "P2_1/c", "share_of_atoms": 0.192, "formation_energy_eV_per_atom": -1.434, "structure_is_from": "the Materials Project"}], "energy_above_that_mixture_meV_per_atom": 6}, "structure": {"cell": {"a": 7.207, "b": 12.314, "c": 7.107, "beta": 92.86}, "sites": [["Cs", "4g", 0, 0.2367, 0], ["Cs", "4i", 0.3389, 0, 0.6867], ["Rb", "4h", 0, 0.2228, 0.5], ["Zn", "4i", 0.1954, 0, 0.1952], ["O", "2a", 0, 0, 0], ["O", "8j", 0.2089, 0.3675, 0.7124]], "relaxed_in": "r²SCAN", "before_relaxation": {"source": "a calculated one from the Open Quantum Materials Database", "space_group": "Cm", "cell": {"a": 7.195, "b": 12.281, "c": 7.072, "beta": 92.21}, "sites": [["Cs", "2a", 0, 0, 0], ["Cs", "2a", 0.327, 0, 0.623], ["Cs", "4b", 0.1622, 0.262, 0.3124], ["Rb", "4b", 0.1625, 0.2791, 0.8108], ["Zn", "2a", 0.4623, 0, 0.1189], ["Zn", "2a", 0.858, 0, 0.5093], ["O", "2a", 0.6451, 0, 0.3299], ["O", "4b", 0.3686, 0.1344, 0.0232], ["O", "4b", 0.4568, 0.3653, 0.5978]]}}, "notes_on_the_results": {"notes": ["The crystal's relaxation began in space group Cm with 13 atoms in the primitive cell, and ended within 0.03 Å of the higher symmetry of space group C2/m.", "Through its 3 O, Zn shares a corner with 1 Zn (Zn–O–Zn 180°). That count leaves out Cs and Rb.", "No moments survive from a start with parallel spins.", "The band gap is indirect, from the zone-boundary point k = (0, 1, 0) to Γ. The least direct gap lies at Γ. Here k is in the reciprocal axes of the conventional cell."]}, "run_times": {"relaxation_and_ground_state": ["The learned potential PET-MAD, first guess at the structure, which DFT may not use (13 atoms): 18 s on 4 vCPUs (AMD EPYC).", "r²SCAN single point (13 atoms, 32 k-points, spin-polarised): 34 s on 4 vCPUs (Intel Xeon).", "r²SCAN relaxation, 2 runs (13 atoms): 10 s (32 k-points, 7 steps) and 18 s (120 k-points, 2 steps) on 16 vCPUs.", "r²SCAN single point with band energies (13 atoms, 32 k-points, bands at 77 k-points): 10 s on 16 vCPUs (AMD EPYC).", "r²SCAN single point with band energies (13 atoms, 32 k-points, bands at 10 k-points): 12 s on 4 vCPUs (AMD EPYC).", "Together these used 14 vCPU-minutes."]}}